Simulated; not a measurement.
{"material": "amorphous Sb₄₈Se₅₂", "nominal_atomic_percent": {"Sb": 48.0, "Se": 52.0}, "how_its_cells_were_made": "A learned potential (a NEP) cooled 6 melts of about 100 atoms (starting temperature 1200 K) at 0.7 K/ps, under 0.3 GPa, and another, PET-MAD, annealed them. VASP, in r²SCAN+rVV10 without spin, then relaxed each glass's atoms and volume at 0 K. The melts were cooled under a load, which was chosen to bring six trial glasses near their measured densities. So fast a quench leaves more disorder than a real glass has, and the composition may really crystallise or unmix.", "cell": "Number 3 of 5. One cell's values scatter about the glass's.", "atoms_in_the_cell": {"Sb": 48, "Se": 52}, "structure": {"method": "A learned potential's quench, last relaxed in r²SCAN+rVV10 by our DFT code.", "cubic_cell_side_angstrom": 14.585, "positions_angstrom": {"Sb": [[9.27, 2.27, 2.95], [13.04, 4.79, 7.68], [2.01, 3.45, 13.25], [7.67, 1.0, 5.58], [0.11, 1.71, 0.09], [11.5, 2.04, 10.12], [11.17, 1.69, 5.84], [14.06, 0.16, 12.24], [0.19, 10.51, 11.95], [7.08, 0.8, 1.68], [6.03, 11.86, 11.51], [13.22, 12.9, 9.1], [7.84, 9.97, 6.65], [5.48, 12.77, 6.24], [4.38, 0.78, 12.43], [14.12, 4.13, 11.92], [13.8, 11.83, 0.26], [10.93, 0.91, 1.03], [6.15, 6.28, 4.47], [1.78, 13.91, 3.18], [0.55, 7.84, 4.75], [13.13, 4.75, 3.4], [1.46, 13.78, 9.15], [14.39, 10.27, 9.08], [3.0, 7.42, 13.2], [1.42, 1.9, 6.03], [10.91, 7.5, 5.88], [11.35, 12.17, 3.45], [6.18, 0.38, 7.99], [13.85, 7.29, 0.55], [8.57, 13.57, 8.88], [8.9, 4.23, 7.45], [0.98, 10.66, 4.02], [1.37, 6.97, 9.9], [6.24, 4.08, 13.57], [13.48, 13.83, 2.37], [3.11, 10.39, 6.04], [6.38, 4.23, 8.92], [13.55, 13.28, 6.27], [5.94, 7.84, 10.72], [10.02, 9.87, 13.41], [5.37, 9.24, 1.94], [10.0, 8.27, 9.68], [9.18, 3.85, 13.67], [3.12, 5.14, 6.65], [8.85, 7.65, 2.03], [2.47, 7.21, 2.58], [3.51, 11.94, 0.18]], "Se": [[12.92, 1.58, 7.93], [9.74, 13.24, 1.73], [3.73, 2.65, 7.02], [8.65, 6.82, 7.03], [0.76, 4.57, 8.99], [2.04, 1.87, 3.49], [4.3, 11.61, 2.62], [5.33, 6.24, 7.58], [0.24, 4.9, 5.35], [1.18, 9.0, 0.81], [11.25, 4.58, 9.88], [5.38, 2.64, 0.98], [14.38, 6.76, 12.04], [11.67, 9.25, 11.49], [8.23, 13.2, 11.42], [12.83, 3.58, 14.15], [5.88, 12.71, 13.99], [11.03, 5.02, 5.06], [9.12, 1.55, 9.25], [6.41, 2.22, 11.71], [12.24, 13.14, 13.18], [12.63, 7.4, 7.85], [3.87, 5.06, 4.05], [5.23, 8.81, 4.53], [2.57, 9.47, 11.61], [9.72, 4.44, 1.57], [1.37, 12.92, 12.01], [10.2, 10.24, 7.91], [7.85, 10.05, 1.75], [3.49, 5.92, 11.03], [2.14, 14.0, 6.5], [5.69, 0.45, 4.07], [13.58, 10.75, 5.74], [7.21, 3.56, 5.51], [2.63, 14.35, 0.74], [2.47, 1.98, 11.13], [5.52, 8.17, 13.27], [9.74, 7.36, 14.18], [7.46, 5.75, 10.79], [12.97, 1.84, 4.11], [6.13, 11.04, 8.28], [8.98, 1.27, 13.85], [10.91, 13.54, 5.77], [8.07, 9.41, 11.07], [12.04, 9.96, 0.71], [7.73, 12.04, 5.09], [2.29, 8.15, 6.94], [0.99, 5.37, 1.43], [2.22, 11.27, 8.66], [4.55, 13.74, 10.4], [6.53, 6.4, 1.83], [12.95, 7.5, 3.03]]}}, "density": {"method": "The volume that VASP's r²SCAN+rVV10 gave after the learned potential's quench.", "known_error": "It was about 4% under the measured density in 32 chalcogenide glasses and films.", "g_per_cm3": 5.33}, "thermal_conductivity": {"method": "Calculated by the harmonic theory of Allen and Feldman, in r²SCAN+rVV10 without spin, by our plane-wave PAW DFT code. That relaxed the cell's atoms again at its volume, to 0.003 eV/Å, and found its force constants by perturbation theory, at 300 eV and Γ. They were interpolated to 4×4×4 wavevectors, with the long-ranged forces of the Born charges. A mode's diffusivity sums its couplings to the others by the heat flux, and we gave that sum's delta function a Gaussian's standard deviation of 0.32 meV, which is four spacings of the lower half of the modes. The modes have Bose–Einstein statistics, and the structure is frozen at every temperature. Anharmonicity, the long free paths of sound waves, any electrons' heat and a film's interfaces are left out.", "known_error": "It usually reads low, and it failed its check on changes. For about 35 chalcogenide glasses and films at room temperature, it gave a median of about 0.75 of the measured value, and 0.6 to 1.15 for eight in ten. Most bulk selenides read about 0.7, as did Ge₂Sb₂Te₅, the best-measured film, while one laboratory's films and two Te-rich glasses mostly read high. It followed the changes among bulk Ge–Ga–Se glasses, but among like tellurides it did worse than assuming none. Other temperatures are unchecked, and many such glasses soften or crystallise below 600 K.", "at_300_k_w_per_m_k": 0.169, "along_x_y_and_z_at_300_k_w_per_m_k": [0.149, 0.179, 0.18], "by_temperature_w_per_m_k": {"100 K": 0.152, "150 K": 0.162, "200 K": 0.166, "250 K": 0.168, "300 K": 0.169, "400 K": 0.17, "500 K": 0.171, "600 K": 0.171}}, "dielectric_response": {"method": "Perturbation theory in r²SCAN+rVV10 by our DFT code, on one shifted k-point, with the ions' part from the harmonic modes at Γ. One soft mode can dominate that part in a cell.", "known_error": "These weren't checked against measurements, and defect levels in a quenched cell's gap can inflate them. In 99 chalcogenide cells the electronic constant was a median 6% above that of a method in VASP, and the static one 9%. In this cell, the program warned that the k-points may be too few for this response.", "electronic_dielectric_constant": 12.3, "static_dielectric_constant": 26.9, "mean_born_charges_e": {"Sb": 2.44, "Se": -2.26}}, "notes_on_the_results": {"remarks": ["One melt gave no relaxation. The relaxation stalled."]}, "run_times": ["r²SCAN+rVV10 relaxation, perturbation theory with a field and Allen–Feldman sums in our DFT code (100 atoms): 1,147 s on 16 vCPUs (AMD EPYC)."]}